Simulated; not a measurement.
{"material": "amorphous Zr₀.₆Nd₀.₄O₁.₈ on GaN", "family": "amorphous insulators on GaN and silicon carbide", "design": {"channel": "GaN", "host": "Zr", "guest": "Nd", "share": 0.4, "nitrogen": 0}, "what": "one periodic stack of amorphous Zr₀.₆Nd₀.₄O₁.₈ and GaN(0001), with two interfaces", "formula": "Ga120Nd14Zr21H18N120O72", "method": "Quenched from the melt with the learned potential PET-MAD, and partly relaxed in r²SCAN (our DFT code) with the channel's inner planes held. The barriers use this stack's line-up, HSE06 edges for the channel, and dielectric-dependent PBE0 edges for the vibrating glass. The channel is two mirrored halves, whose backs are capped with hydrogen and face each other across a gap.", "check_against_measurements": {"summary": "Barriers for holes were compared with 18 photoemission values from three groups, mostly of simple oxides on GaN. A change of insulator within one group's values was 0.63 eV off, against 1.03 eV for predicting no change, but among the metal oxides alone it was hardly better than predicting no change. Barriers for electrons failed the same check (1.6 eV off, no better than no change), and oxynitrides, the interface's own dipole and the other properties are unchecked.", "properties": {"barrier for holes": {"bar": "missed, with an error in a change of 0.63 eV, where 0.5 was allowed and predicting no change gives 1.03", "least_change_taken_as_resolved": "0.65 eV"}}, "failed": {"barrier for electrons": "an error in a change of 1.63 eV, against a bar of 0.50 and 1.60 for predicting no change"}}, "known_limit": "Against 12 measured cases on GaN and SiC, ten of this method's conduction edges were within about 0.8 eV, as often high as low. MgO's was about 3 eV too low, and that of an oxide of Al and Ti 1.5 eV too high. So a change in the barrier for electrons between insulators was no better than predicting none. Where our DFT code holds a lanthanide's 4f shell in the core, it uses pslibrary's PAW files with an added f projector. That projector was set by agreement with VASP, so a repeat in VASP isn't wholly independent.", "caveats": ["The learned potential treated Nd as La. DFT has Nd with its 4f shell in the core, so the edges leave out any 4f levels.", "By our own rule, a cell is partly crystallised if its cations' strongest Bragg peak is over half a perfect crystal's. Glassy ones have 0.15 to 0.4 of it, and some lie between.", "The hybrid's gaps of these glasses can miss those of real films by about 2 eV either way. Silica's is 9.9 eV against a measured 8.9 (Afanas'ev and Stesmans, 2000), and MgO's barriers on GaN are 2.3 eV for holes and 0.1 for electrons, against a measured 1.2 and 2.8 (Supardan and colleagues, 2019)."], "against_photoemission": "This very pair wasn't compared. In the check's ZrO₂ on GaN, the insulator's conduction edge over the channel's valence edge is 0.32 eV below one group's measured value, and the barrier for holes is 0.75 eV above one group's measured value. This design may miss by another amount.", "quench_ps": 13.8, "partly_crystallised": false, "strongest_bragg_peak_of_the_cations": 0.266, "barriers_ev": {"electrons": 1.659, "holes": 0.762}, "r2scan_gap_at_one_k_point_ev": 2.306, "largest_force_left_ev_angstrom": 0.424, "structure_from_learned_potential": {"lattice_angstrom": [[9.567, 5.524, 0.0], [-9.567, 5.524, 0.0], [0.0, 0.0, 45.241]], "sites_fractional": [["Ga", 0.0059, 0.5064, 0.6197], ["Ga", 0.1769, 0.8387, 0.6211], ["Ga", 0.0035, 0.0013, 0.6116], ["Ga", 0.1685, 0.3371, 0.6193], ["Ga", 0.3422, 0.671, 0.6188], ["Ga", 0.3369, 0.1692, 0.6234], ["Ga", 0.5052, 0.4971, 0.6222], ["Ga", 0.6733, 0.8372, 0.6194], ["Ga", 0.5117, 0.0072, 0.6195], ["Ga", 0.672, 0.3353, 0.619], ["Ga", 0.8346, 0.6711, 0.6232], ["Ga", 0.8411, 0.1749, 0.6189], ["N", 0.1732, 0.6716, 0.606], ["N", 0.341, 0.006, 0.607], ["N", 0.1713, 0.17, 0.6063], ["N", 0.34, 0.5012, 0.6066], ["N", 0.5074, 0.8379, 0.6054], ["N", 0.5019, 0.3314, 0.6065], ["N", 0.6692, 0.6677, 0.6067], ["N", 0.8386, 0.0056, 0.6049], ["N", 0.674, 0.1704, 0.6045], ["N", 0.8385, 0.5076, 0.6068], ["N", 0.0059, 0.8342, 0.6068], ["N", 0.005, 0.3404, 0.6049], ["Ga", 0.1675, 0.6671, 0.5628], ["Ga", 0.3345, 0.0013, 0.5635], ["Ga", 0.17, 0.1693, 0.5621], ["Ga", 0.3353, 0.5006, 0.5631], ["Ga", 0.5008, 0.834, 0.5625], ["Ga", 0.5, 0.333, 0.5633], ["Ga", 0.6668, 0.6661, 0.5634], ["Ga", 0.8319, 0.0004, 0.5615], ["Ga", 0.6669, 0.1669, 0.5621], ["Ga", 0.8339, 0.5012, 0.5633], ["Ga", 0.0005, 0.8305, 0.5624], ["Ga", 0.0005, 0.3345, 0.5623], ["N", 0.0, 0.5, 0.5486], ["N", 0.1667, 0.8333, 0.5486], ["N", 0.0, 0.0, 0.5486], ["N", 0.1667, 0.3333, 0.5486], ["N", 0.3333, 0.6667, 0.5486], ["N", 0.3333, 0.1667, 0.5486], ["N", 0.5, 0.5, 0.5486], ["N", 0.6667, 0.8333, 0.5486], ["N", 0.5, 0.0, 0.5486], ["N", 0.6667, 0.3333, 0.5486], ["N", 0.8333, 0.6667, 0.5486], ["N", 0.8333, 0.1667, 0.5486], ["Ga", 0.0, 0.5, 0.5054], ["Ga", 0.1667, 0.8333, 0.5054], ["Ga", 0.0, 0.0, 0.5054], ["Ga", 0.1667, 0.3333, 0.5054], ["Ga", 0.3333, 0.6667, 0.5054], ["Ga", 0.3333, 0.1667, 0.5054], ["Ga", 0.5, 0.5, 0.5054], ["Ga", 0.6667, 0.8333, 0.5054], ["Ga", 0.5, 0.0, 0.5054], ["Ga", 0.6667, 0.3333, 0.5054], ["Ga", 0.8333, 0.6667, 0.5054], ["Ga", 0.8333, 0.1667, 0.5054], ["N", 0.1667, 0.6667, 0.4912], ["N", 0.3333, 1.0, 0.4912], ["N", 0.1667, 0.1667, 0.4912], ["N", 0.3333, 0.5, 0.4912], ["N", 0.5, 0.8333, 0.4912], ["N", 0.5, 0.3333, 0.4912], ["N", 0.6667, 0.6667, 0.4912], ["N", 0.8333, 1.0, 0.4912], ["N", 0.6667, 0.1667, 0.4912], ["N", 0.8333, 0.5, 0.4912], ["N", 0.0, 0.8333, 0.4912], ["N", 1.0, 0.3333, 0.4912], ["Ga", 0.1667, 0.6667, 0.448], ["Ga", 0.3333, 1.0, 0.448], ["Ga", 0.1667, 0.1667, 0.448], ["Ga", 0.3333, 0.5, 0.448], ["Ga", 0.5, 0.8333, 0.448], ["Ga", 0.5, 0.3333, 0.448], ["Ga", 0.6667, 0.6667, 0.448], ["Ga", 0.8333, 1.0, 0.448], ["Ga", 0.6667, 0.1667, 0.448], ["Ga", 0.8333, 0.5, 0.448], ["Ga", 0.0, 0.8333, 0.448], ["Ga", 1.0, 0.3333, 0.448], ["N", 0.0, 0.5, 0.4338], ["N", 0.1667, 0.8333, 0.4338], ["N", 0.0, 0.0, 0.4338], ["N", 0.1667, 0.3333, 0.4338], ["N", 0.3333, 0.6667, 0.4338], ["N", 0.3333, 0.1667, 0.4338], ["N", 0.5, 0.5, 0.4338], ["N", 0.6667, 0.8333, 0.4338], ["N", 0.5, 0.0, 0.4338], ["N", 0.6667, 0.3333, 0.4338], ["N", 0.8333, 0.6667, 0.4338], ["N", 0.8333, 0.1667, 0.4338], ["Ga", 0.0, 0.5, 0.3906], ["Ga", 0.1667, 0.8333, 0.3906], ["Ga", 0.0, 0.0, 0.3906], ["Ga", 0.1667, 0.3333, 0.3906], ["Ga", 0.3333, 0.6667, 0.3906], ["Ga", 0.3333, 0.1667, 0.3906], ["Ga", 0.5, 0.5, 0.3906], ["Ga", 0.6667, 0.8333, 0.3906], ["Ga", 0.5, 0.0, 0.3906], ["Ga", 0.6667, 0.3333, 0.3906], ["Ga", 0.8333, 0.6667, 0.3906], ["Ga", 0.8333, 0.1667, 0.3906], ["N", 0.1667, 0.6667, 0.3764], ["N", 0.3333, 1.0, 0.3764], ["N", 0.1667, 0.1667, 0.3764], ["N", 0.3333, 0.5, 0.3764], ["N", 0.5, 0.8333, 0.3764], ["N", 0.5, 0.3333, 0.3764], ["N", 0.6667, 0.6667, 0.3764], ["N", 0.8333, 1.0, 0.3764], ["N", 0.6667, 0.1667, 0.3764], ["N", 0.8333, 0.5, 0.3764], ["N", 0.0, 0.8333, 0.3764], ["N", 1.0, 0.3333, 0.3764], ["H", 0.3333, 1.0, 0.3539], ["H", 0.1667, 0.1667, 0.3539], ["H", 0.3333, 0.5, 0.3539], ["H", 0.5, 0.8333, 0.3539], ["H", 0.6667, 0.6667, 0.3539], ["H", 0.6667, 0.1667, 0.3539], ["H", 0.8333, 0.5, 0.3539], ["H", 0.0, 0.8333, 0.3539], ["H", 1.0, 0.3333, 0.3539], ["Ga", 0.0009, 0.4976, 0.001], ["Ga", 0.1699, 0.8314, 0.0005], ["Ga", 0.0049, 0.9971, 0.0004], ["Ga", 0.163, 0.3278, 0.0009], ["Ga", 0.3327, 0.6631, 0.0001], ["Ga", 0.3326, 0.1637, 0.9997], ["Ga", 0.5055, 0.5085, 0.0007], ["Ga", 0.6715, 0.8407, 0.0009], ["Ga", 0.4998, 0.9967, 0.0003], ["Ga", 0.666, 0.3321, 0.998], ["Ga", 0.8333, 0.6675, 0.0011], ["Ga", 0.8311, 0.1725, 0.0003], ["N", 0.1669, 0.6649, 0.0146], ["N", 0.3335, 0.9988, 0.0142], ["N", 0.1685, 0.1647, 0.0145], ["N", 0.3328, 0.4967, 0.0138], ["N", 0.5001, 0.8296, 0.0145], ["N", 0.4999, 0.335, 0.0124], ["N", 0.6716, 0.6728, 0.0151], ["N", 0.8407, 0.0077, 0.0136], ["N", 0.6624, 0.1661, 0.0142], ["N", 0.8323, 0.4988, 0.0133], ["N", 0.0021, 0.83, 0.0145], ["N", 0.9993, 0.3334, 0.0152], ["Ga", 0.1668, 0.6667, 0.0576], ["Ga", 0.3334, 0.0, 0.0574], ["Ga", 0.1674, 0.1664, 0.0575], ["Ga", 0.3332, 0.4996, 0.0573], ["Ga", 0.5, 0.8327, 0.0575], ["Ga", 0.5003, 0.3334, 0.0566], ["Ga", 0.6674, 0.6676, 0.0579], ["Ga", 0.8349, 0.0016, 0.0572], ["Ga", 0.666, 0.1667, 0.0573], ["Ga", 0.8329, 0.4995, 0.0571], ["Ga", 0.0003, 0.8329, 0.0576], ["Ga", 0.9999, 0.3332, 0.0579], ["N", 0.0, 0.5, 0.0716], ["N", 0.1667, 0.8333, 0.0716], ["N", 0.0, 0.0, 0.0716], ["N", 0.1667, 0.3333, 0.0716], ["N", 0.3333, 0.6667, 0.0716], ["N", 0.3333, 0.1667, 0.0716], ["N", 0.5, 0.5, 0.0716], ["N", 0.6667, 0.8333, 0.0716], ["N", 0.5, 0.0, 0.0716], ["N", 0.6667, 0.3333, 0.0716], ["N", 0.8333, 0.6667, 0.0716], ["N", 0.8333, 0.1667, 0.0716], ["Ga", 0.0, 0.5, 0.1148], ["Ga", 0.1667, 0.8333, 0.1148], ["Ga", 0.0, 0.0, 0.1148], ["Ga", 0.1667, 0.3333, 0.1148], ["Ga", 0.3333, 0.6667, 0.1148], ["Ga", 0.3333, 0.1667, 0.1148], ["Ga", 0.5, 0.5, 0.1148], ["Ga", 0.6667, 0.8333, 0.1148], ["Ga", 0.5, 0.0, 0.1148], ["Ga", 0.6667, 0.3333, 0.1148], ["Ga", 0.8333, 0.6667, 0.1148], ["Ga", 0.8333, 0.1667, 0.1148], ["N", 0.1667, 0.6667, 0.129], ["N", 0.3333, 1.0, 0.129], ["N", 0.1667, 0.1667, 0.129], ["N", 0.3333, 0.5, 0.129], ["N", 0.5, 0.8333, 0.129], ["N", 0.5, 0.3333, 0.129], ["N", 0.6667, 0.6667, 0.129], ["N", 0.8333, 1.0, 0.129], ["N", 0.6667, 0.1667, 0.129], ["N", 0.8333, 0.5, 0.129], ["N", 0.0, 0.8333, 0.129], ["N", 1.0, 0.3333, 0.129], ["Ga", 0.1667, 0.6667, 0.1722], ["Ga", 0.3333, 1.0, 0.1722], ["Ga", 0.1667, 0.1667, 0.1722], ["Ga", 0.3333, 0.5, 0.1722], ["Ga", 0.5, 0.8333, 0.1722], ["Ga", 0.5, 0.3333, 0.1722], ["Ga", 0.6667, 0.6667, 0.1722], ["Ga", 0.8333, 1.0, 0.1722], ["Ga", 0.6667, 0.1667, 0.1722], ["Ga", 0.8333, 0.5, 0.1722], ["Ga", 0.0, 0.8333, 0.1722], ["Ga", 1.0, 0.3333, 0.1722], ["N", 0.0, 0.5, 0.1864], ["N", 0.1667, 0.8333, 0.1864], ["N", 0.0, 0.0, 0.1864], ["N", 0.1667, 0.3333, 0.1864], ["N", 0.3333, 0.6667, 0.1864], ["N", 0.3333, 0.1667, 0.1864], ["N", 0.5, 0.5, 0.1864], ["N", 0.6667, 0.8333, 0.1864], ["N", 0.5, 0.0, 0.1864], ["N", 0.6667, 0.3333, 0.1864], ["N", 0.8333, 0.6667, 0.1864], ["N", 0.8333, 0.1667, 0.1864], ["Ga", 0.0, 0.5, 0.2296], ["Ga", 0.1667, 0.8333, 0.2296], ["Ga", 0.0, 0.0, 0.2296], ["Ga", 0.1667, 0.3333, 0.2296], ["Ga", 0.3333, 0.6667, 0.2296], ["Ga", 0.3333, 0.1667, 0.2296], ["Ga", 0.5, 0.5, 0.2296], ["Ga", 0.6667, 0.8333, 0.2296], ["Ga", 0.5, 0.0, 0.2296], ["Ga", 0.6667, 0.3333, 0.2296], ["Ga", 0.8333, 0.6667, 0.2296], ["Ga", 0.8333, 0.1667, 0.2296], ["N", 0.1667, 0.6667, 0.2438], ["N", 0.3333, 1.0, 0.2438], ["N", 0.1667, 0.1667, 0.2438], ["N", 0.3333, 0.5, 0.2438], ["N", 0.5, 0.8333, 0.2438], ["N", 0.5, 0.3333, 0.2438], ["N", 0.6667, 0.6667, 0.2438], ["N", 0.8333, 1.0, 0.2438], ["N", 0.6667, 0.1667, 0.2438], ["N", 0.8333, 0.5, 0.2438], ["N", 0.0, 0.8333, 0.2438], ["N", 1.0, 0.3333, 0.2438], ["H", 0.3333, 1.0, 0.2663], ["H", 0.1667, 0.1667, 0.2663], ["H", 0.3333, 0.5, 0.2663], ["H", 0.5, 0.8333, 0.2663], ["H", 0.6667, 0.6667, 0.2663], ["H", 0.6667, 0.1667, 0.2663], ["H", 0.8333, 0.5, 0.2663], ["H", 0.0, 0.8333, 0.2663], ["H", 1.0, 0.3333, 0.2663], ["O", 0.8587, 0.5019, 0.9076], ["O", 0.1676, 0.6447, 0.9108], ["Zr", 0.7265, 0.019, 0.6873], ["O", 0.8224, 0.0156, 0.8481], ["Zr", 0.3406, 0.2761, 0.8281], ["O", 0.5519, 0.482, 0.7362], ["O", 0.4801, 0.9585, 0.961], ["O", 0.1355, 0.1996, 0.8359], ["O", 0.6115, 0.5728, 0.9018], ["O", 0.3491, 0.4234, 0.7976], ["O", 0.4639, 0.4264, 0.8568], ["Zr", 0.9184, 0.9222, 0.7511], ["O", 0.1249, 0.2528, 0.7502], ["O", 0.0817, 0.9544, 0.7234], ["Zr", 0.0836, 0.6734, 0.8709], ["Zr", 0.6924, 0.0022, 0.8124], ["O", 0.7849, 0.4822, 0.7063], ["Zr", 0.3684, 0.8193, 0.9328], ["O", 0.685, 0.3178, 0.6589], ["Zr", 0.7451, 0.5171, 0.7509], ["O", 0.8815, 0.0308, 0.7143], ["O", 0.0503, 0.8051, 0.9047], ["Nd", 0.4817, 0.8626, 0.7533], ["O", 0.8, 0.7332, 0.7342], ["O", 0.5447, 0.7359, 0.8538], ["O", 0.5357, 0.0064, 0.6602], ["Nd", 0.1438, 0.1779, 0.6984], ["O", 0.312, 0.0988, 0.8533], ["O", 0.349, 0.9716, 0.9066], ["Nd", 0.9231, 0.0919, 0.9334], ["O", 0.807, 0.2247, 0.8085], ["Nd", 0.719, 0.4935, 0.8632], ["Zr", 0.1796, 0.9909, 0.9315], ["Nd", 0.0004, 0.7263, 0.6978], ["O", 0.5616, 0.9973, 0.8504], ["O", 0.1164, 0.0896, 0.9041], ["Zr", 0.6309, 0.2588, 0.7973], ["O", 0.4973, 0.7681, 0.9092], ["Zr", 0.4293, 0.5681, 0.8796], ["Zr", 0.4798, 0.1044, 0.8713], ["O", 0.304, 0.6432, 0.9595], ["Zr", 0.6957, 0.7162, 0.9357], ["O", 0.3034, 0.4475, 0.7084], ["O", 0.075, 0.4833, 0.7885], ["Nd", 0.0272, 0.9752, 0.86], ["O", 0.1697, 0.8195, 0.9583], ["O", 0.7521, 0.5039, 0.7973], ["Zr", 0.3691, 0.8679, 0.6844], ["Nd", 0.5121, 0.2852, 0.6954], ["Nd", 0.2705, 0.0222, 0.7602], ["O", 0.7058, 0.8663, 0.9607], ["O", 0.2051, 0.7423, 0.837], ["Nd", 0.0052, 0.3163, 0.8474], ["O", 0.1273, 0.3071, 0.9609], ["O", 0.5249, 0.4833, 0.6624], ["O", 0.844, 0.7025, 0.6632], ["Zr", 0.1565, 0.4599, 0.933], ["O", 0.9827, 0.3236, 0.9079], ["O", 0.5574, 0.8137, 0.7958], ["Zr", 0.6566, 0.9155, 0.8801], ["O", 0.0341, 0.9022, 0.7835], ["O", 0.9694, 0.6221, 0.7499], ["O", 0.8179, 0.1966, 0.9599], ["O", 0.8397, 0.6792, 0.9581], ["Zr", 0.3379, 0.4018, 0.7526], ["O", 0.0028, 0.4978, 0.9594], ["Zr", 0.9869, 0.6488, 0.9366], ["O", 0.3199, 0.173, 0.6639], ["O", 0.393, 0.9884, 0.7193], ["O", 0.8492, 0.1848, 0.6596], ["O", 0.9467, 0.7325, 0.85], ["Nd", 0.6246, 0.6654, 0.6925], ["O", 0.332, 0.2223, 0.7299], ["O", 0.1519, 0.3395, 0.6595], ["O", 0.316, 0.4492, 0.9147], ["Nd", 0.4705, 0.3522, 0.9313], ["O", 0.3244, 0.1486, 0.9582], ["Nd", 0.3405, 0.6373, 0.8134], ["O", 0.1976, 0.8456, 0.6619], ["O", 0.2451, 0.7832, 0.7712], ["O", 0.3357, 0.5969, 0.7573], ["O", 0.5969, 0.2738, 0.8414], ["O", 0.3482, 0.6784, 0.6601], ["Zr", 0.8458, 0.3545, 0.6861], ["O", 0.4205, 0.2161, 0.7927], ["O", 0.6972, 0.3181, 0.7554], ["O", 0.029, 0.9844, 0.9599], ["Zr", 0.1989, 0.5119, 0.6841], ["O", 0.7435, 0.1837, 0.7124], ["O", 0.0156, 0.5083, 0.6613], ["Zr", 0.1453, 0.5899, 0.7503], ["O", 0.5492, 0.8482, 0.7059], ["O", 0.9507, 0.4929, 0.8513], ["Nd", 0.0071, 0.6771, 0.8028], ["O", 0.7977, 0.8761, 0.9029], ["O", 0.2461, 0.5059, 0.8566], ["Nd", 0.9064, 0.2421, 0.7571], ["O", 0.6632, 0.3358, 0.9569], ["O", 0.7073, 0.0962, 0.9038], ["O", 0.0282, 0.4218, 0.7168], ["O", 0.5945, 0.2725, 0.8993], ["O", 0.5427, 0.5488, 0.9605], ["O", 0.821, 0.0112, 0.776], ["Zr", 0.7699, 0.2885, 0.9255], ["O", 0.5605, 0.0552, 0.7862], ["O", 0.221, 0.6922, 0.709], ["O", 0.7068, 0.8638, 0.6591]]}, "structure_after_r2scan": {"lattice_angstrom": [[9.567, 5.524, 0.0], [-9.567, 5.524, 0.0], [0.0, 0.0, 45.241]], "sites_fractional": [["Ga", 0.0012, 0.5024, 0.6208], ["Ga", 0.1726, 0.8355, 0.622], ["Ga", 0.9995, 0.9994, 0.6122], ["Ga", 0.1644, 0.3327, 0.6197], ["Ga", 0.3355, 0.6654, 0.6196], ["Ga", 0.3336, 0.1677, 0.6237], ["Ga", 0.5031, 0.4993, 0.623], ["Ga", 0.669, 0.8345, 0.6185], ["Ga", 0.5063, 0.0028, 0.62], ["Ga", 0.6663, 0.3313, 0.62], ["Ga", 0.834, 0.6704, 0.6236], ["Ga", 0.8366, 0.1729, 0.6191], ["N", 0.1681, 0.668, 0.6064], ["N", 0.3368, 0.0033, 0.6075], ["N", 0.1682, 0.1671, 0.6061], ["N", 0.3361, 0.498, 0.6068], ["N", 0.5008, 0.8327, 0.6055], ["N", 0.499, 0.3323, 0.607], ["N", 0.6684, 0.6662, 0.6066], ["N", 0.8355, 0.0048, 0.6046], ["N", 0.6686, 0.1673, 0.6049], ["N", 0.8342, 0.5038, 0.6075], ["N", 0.0039, 0.8332, 0.6068], ["N", 0.0015, 0.3379, 0.6051], ["Ga", 0.1667, 0.6666, 0.5632], ["Ga", 0.334, 0.001, 0.5639], ["Ga", 0.1694, 0.1688, 0.5623], ["Ga", 0.3348, 0.5001, 0.5634], ["Ga", 0.4996, 0.8333, 0.5627], ["Ga", 0.4997, 0.3334, 0.5638], ["Ga", 0.6666, 0.6654, 0.5635], ["Ga", 0.832, 0.001, 0.5615], ["Ga", 0.6664, 0.1668, 0.5625], ["Ga", 0.8334, 0.5006, 0.5638], ["Ga", 0.0003, 0.8305, 0.5626], ["Ga", 0.0001, 0.3344, 0.5626], ["N", 0.0, 0.5, 0.5486], ["N", 0.1667, 0.8333, 0.5486], ["N", 0.0, 0.0, 0.5486], ["N", 0.1667, 0.3333, 0.5486], ["N", 0.3333, 0.6667, 0.5486], ["N", 0.3333, 0.1667, 0.5486], ["N", 0.5, 0.5, 0.5486], ["N", 0.6667, 0.8333, 0.5486], ["N", 0.5, 0.0, 0.5486], ["N", 0.6667, 0.3333, 0.5486], ["N", 0.8333, 0.6667, 0.5486], ["N", 0.8333, 0.1667, 0.5486], ["Ga", 0.0, 0.5, 0.5054], ["Ga", 0.1667, 0.8333, 0.5054], ["Ga", 0.0, 0.0, 0.5054], ["Ga", 0.1667, 0.3333, 0.5054], ["Ga", 0.3333, 0.6667, 0.5054], ["Ga", 0.3333, 0.1667, 0.5054], ["Ga", 0.5, 0.5, 0.5054], ["Ga", 0.6667, 0.8333, 0.5054], ["Ga", 0.5, 0.0, 0.5054], ["Ga", 0.6667, 0.3333, 0.5054], ["Ga", 0.8333, 0.6667, 0.5054], ["Ga", 0.8333, 0.1667, 0.5054], ["N", 0.1667, 0.6667, 0.4912], ["N", 0.3333, 1.0, 0.4912], ["N", 0.1667, 0.1667, 0.4912], ["N", 0.3333, 0.5, 0.4912], ["N", 0.5, 0.8333, 0.4912], ["N", 0.5, 0.3333, 0.4912], ["N", 0.6667, 0.6667, 0.4912], ["N", 0.8333, 1.0, 0.4912], ["N", 0.6667, 0.1667, 0.4912], ["N", 0.8333, 0.5, 0.4912], ["N", 0.0, 0.8333, 0.4912], ["N", 1.0, 0.3333, 0.4912], ["Ga", 0.1667, 0.6667, 0.448], ["Ga", 0.3333, 1.0, 0.448], ["Ga", 0.1667, 0.1667, 0.448], ["Ga", 0.3333, 0.5, 0.448], ["Ga", 0.5, 0.8333, 0.448], ["Ga", 0.5, 0.3333, 0.448], ["Ga", 0.6667, 0.6667, 0.448], ["Ga", 0.8333, 1.0, 0.448], ["Ga", 0.6667, 0.1667, 0.448], ["Ga", 0.8333, 0.5, 0.448], ["Ga", 0.0, 0.8333, 0.448], ["Ga", 1.0, 0.3333, 0.448], ["N", 0.0, 0.5, 0.4338], ["N", 0.1667, 0.8333, 0.4338], ["N", 0.0, 0.0, 0.4338], ["N", 0.1667, 0.3333, 0.4338], ["N", 0.3333, 0.6667, 0.4338], ["N", 0.3333, 0.1667, 0.4338], ["N", 0.5, 0.5, 0.4338], ["N", 0.6667, 0.8333, 0.4338], ["N", 0.5, 0.0, 0.4338], ["N", 0.6667, 0.3333, 0.4338], ["N", 0.8333, 0.6667, 0.4338], ["N", 0.8333, 0.1667, 0.4338], ["Ga", 0.0, 0.5, 0.3906], ["Ga", 0.1667, 0.8333, 0.3906], ["Ga", 0.0, 0.0, 0.3906], ["Ga", 0.1667, 0.3333, 0.3906], ["Ga", 0.3333, 0.6667, 0.3906], ["Ga", 0.3333, 0.1667, 0.3906], ["Ga", 0.5, 0.5, 0.3906], ["Ga", 0.6667, 0.8333, 0.3906], ["Ga", 0.5, 0.0, 0.3906], ["Ga", 0.6667, 0.3333, 0.3906], ["Ga", 0.8333, 0.6667, 0.3906], ["Ga", 0.8333, 0.1667, 0.3906], ["N", 0.1667, 0.6667, 0.3764], ["N", 0.3333, 1.0, 0.3764], ["N", 0.1667, 0.1667, 0.3764], ["N", 0.3333, 0.5, 0.3764], ["N", 0.5, 0.8333, 0.3764], ["N", 0.5, 0.3333, 0.3764], ["N", 0.6667, 0.6667, 0.3764], ["N", 0.8333, 1.0, 0.3764], ["N", 0.6667, 0.1667, 0.3764], ["N", 0.8333, 0.5, 0.3764], ["N", 0.0, 0.8333, 0.3764], ["N", 1.0, 0.3333, 0.3764], ["H", 0.3333, 1.0, 0.3539], ["H", 0.1667, 0.1667, 0.3539], ["H", 0.3333, 0.5, 0.3539], ["H", 0.5, 0.8333, 0.3539], ["H", 0.6667, 0.6667, 0.3539], ["H", 0.6667, 0.1667, 0.3539], ["H", 0.8333, 0.5, 0.3539], ["H", 0.0, 0.8333, 0.3539], ["H", 1.0, 0.3333, 0.3539], ["Ga", 0.9993, 0.4995, 0.0004], ["Ga", 0.1678, 0.8316, 0.9999], ["Ga", 0.0047, 0.9981, 0.0004], ["Ga", 0.1605, 0.3277, 0.0008], ["Ga", 0.331, 0.6631, 0.9999], ["Ga", 0.3319, 0.165, 0.9988], ["Ga", 0.5031, 0.5083, 0.0004], ["Ga", 0.673, 0.8425, 0.0007], ["Ga", 0.4978, 0.996, 0.0001], ["Ga", 0.6657, 0.3329, 0.9975], ["Ga", 0.8299, 0.6683, 0.9994], ["Ga", 0.8295, 0.1726, 0.9998], ["N", 0.1664, 0.6662, 0.0145], ["N", 0.3318, 0.9995, 0.0138], ["N", 0.1686, 0.1659, 0.0145], ["N", 0.3308, 0.4965, 0.0138], ["N", 0.5, 0.8294, 0.0143], ["N", 0.4995, 0.3357, 0.0122], ["N", 0.6694, 0.6727, 0.0148], ["N", 0.841, 0.0094, 0.0139], ["N", 0.6607, 0.1661, 0.014], ["N", 0.8308, 0.5006, 0.013], ["N", 0.9997, 0.8295, 0.0141], ["N", 0.9971, 0.3346, 0.0151], ["Ga", 0.1666, 0.6667, 0.0574], ["Ga", 0.3331, 0.0001, 0.057], ["Ga", 0.1673, 0.1666, 0.0573], ["Ga", 0.333, 0.4996, 0.0571], ["Ga", 0.4999, 0.8325, 0.0573], ["Ga", 0.5, 0.3333, 0.0563], ["Ga", 0.6675, 0.6677, 0.0575], ["Ga", 0.8349, 0.002, 0.0571], ["Ga", 0.6658, 0.1668, 0.057], ["Ga", 0.8327, 0.4999, 0.0566], ["Ga", 0.9999, 0.8324, 0.0572], ["Ga", 0.9994, 0.3334, 0.0576], ["N", 0.0, 0.5, 0.0716], ["N", 0.1667, 0.8333, 0.0716], ["N", 0.0, 0.0, 0.0716], ["N", 0.1667, 0.3333, 0.0716], ["N", 0.3333, 0.6667, 0.0716], ["N", 0.3333, 0.1667, 0.0716], ["N", 0.5, 0.5, 0.0716], ["N", 0.6667, 0.8333, 0.0716], ["N", 0.5, 0.0, 0.0716], ["N", 0.6667, 0.3333, 0.0716], ["N", 0.8333, 0.6667, 0.0716], ["N", 0.8333, 0.1667, 0.0716], ["Ga", 0.0, 0.5, 0.1148], ["Ga", 0.1667, 0.8333, 0.1148], ["Ga", 0.0, 0.0, 0.1148], ["Ga", 0.1667, 0.3333, 0.1148], ["Ga", 0.3333, 0.6667, 0.1148], ["Ga", 0.3333, 0.1667, 0.1148], ["Ga", 0.5, 0.5, 0.1148], ["Ga", 0.6667, 0.8333, 0.1148], ["Ga", 0.5, 0.0, 0.1148], ["Ga", 0.6667, 0.3333, 0.1148], ["Ga", 0.8333, 0.6667, 0.1148], ["Ga", 0.8333, 0.1667, 0.1148], ["N", 0.1667, 0.6667, 0.129], ["N", 0.3333, 1.0, 0.129], ["N", 0.1667, 0.1667, 0.129], ["N", 0.3333, 0.5, 0.129], ["N", 0.5, 0.8333, 0.129], ["N", 0.5, 0.3333, 0.129], ["N", 0.6667, 0.6667, 0.129], ["N", 0.8333, 1.0, 0.129], ["N", 0.6667, 0.1667, 0.129], ["N", 0.8333, 0.5, 0.129], ["N", 0.0, 0.8333, 0.129], ["N", 1.0, 0.3333, 0.129], ["Ga", 0.1667, 0.6667, 0.1722], ["Ga", 0.3333, 1.0, 0.1722], ["Ga", 0.1667, 0.1667, 0.1722], ["Ga", 0.3333, 0.5, 0.1722], ["Ga", 0.5, 0.8333, 0.1722], ["Ga", 0.5, 0.3333, 0.1722], ["Ga", 0.6667, 0.6667, 0.1722], ["Ga", 0.8333, 1.0, 0.1722], ["Ga", 0.6667, 0.1667, 0.1722], ["Ga", 0.8333, 0.5, 0.1722], ["Ga", 0.0, 0.8333, 0.1722], ["Ga", 1.0, 0.3333, 0.1722], ["N", 0.0, 0.5, 0.1864], ["N", 0.1667, 0.8333, 0.1864], ["N", 0.0, 0.0, 0.1864], ["N", 0.1667, 0.3333, 0.1864], ["N", 0.3333, 0.6667, 0.1864], ["N", 0.3333, 0.1667, 0.1864], ["N", 0.5, 0.5, 0.1864], ["N", 0.6667, 0.8333, 0.1864], ["N", 0.5, 0.0, 0.1864], ["N", 0.6667, 0.3333, 0.1864], ["N", 0.8333, 0.6667, 0.1864], ["N", 0.8333, 0.1667, 0.1864], ["Ga", 0.0, 0.5, 0.2296], ["Ga", 0.1667, 0.8333, 0.2296], ["Ga", 0.0, 0.0, 0.2296], ["Ga", 0.1667, 0.3333, 0.2296], ["Ga", 0.3333, 0.6667, 0.2296], ["Ga", 0.3333, 0.1667, 0.2296], ["Ga", 0.5, 0.5, 0.2296], ["Ga", 0.6667, 0.8333, 0.2296], ["Ga", 0.5, 0.0, 0.2296], ["Ga", 0.6667, 0.3333, 0.2296], ["Ga", 0.8333, 0.6667, 0.2296], ["Ga", 0.8333, 0.1667, 0.2296], ["N", 0.1667, 0.6667, 0.2438], ["N", 0.3333, 1.0, 0.2438], ["N", 0.1667, 0.1667, 0.2438], ["N", 0.3333, 0.5, 0.2438], ["N", 0.5, 0.8333, 0.2438], ["N", 0.5, 0.3333, 0.2438], ["N", 0.6667, 0.6667, 0.2438], ["N", 0.8333, 1.0, 0.2438], ["N", 0.6667, 0.1667, 0.2438], ["N", 0.8333, 0.5, 0.2438], ["N", 0.0, 0.8333, 0.2438], ["N", 1.0, 0.3333, 0.2438], ["H", 0.3333, 1.0, 0.2663], ["H", 0.1667, 0.1667, 0.2663], ["H", 0.3333, 0.5, 0.2663], ["H", 0.5, 0.8333, 0.2663], ["H", 0.6667, 0.6667, 0.2663], ["H", 0.6667, 0.1667, 0.2663], ["H", 0.8333, 0.5, 0.2663], ["H", 0.0, 0.8333, 0.2663], ["H", 1.0, 0.3333, 0.2663], ["O", 0.86, 0.5052, 0.9058], ["O", 0.1656, 0.6397, 0.9097], ["Zr", 0.7122, 0.0119, 0.6865], ["O", 0.7938, 0.9709, 0.8455], ["Zr", 0.312, 0.2472, 0.8283], ["O", 0.5456, 0.4909, 0.7368], ["O", 0.4712, 0.9494, 0.9613], ["O", 0.1084, 0.1653, 0.8373], ["O", 0.6059, 0.5642, 0.8996], ["O", 0.3175, 0.3888, 0.7965], ["O", 0.4528, 0.4043, 0.8546], ["Zr", 0.9354, 0.9439, 0.75], ["O", 0.0673, 0.1664, 0.7487], ["O", 0.0889, 0.9436, 0.7203], ["Zr", 0.0602, 0.6492, 0.8712], ["Zr", 0.6764, 0.9711, 0.8102], ["O", 0.7719, 0.4773, 0.7071], ["Zr", 0.3623, 0.8131, 0.9325], ["O", 0.6648, 0.31, 0.6601], ["Zr", 0.7456, 0.5289, 0.7538], ["O", 0.8663, 0.003, 0.7082], ["O", 0.0459, 0.804, 0.9047], ["Nd", 0.4621, 0.8253, 0.7523], ["O", 0.8159, 0.7371, 0.7331], ["O", 0.5064, 0.7206, 0.8552], ["O", 0.522, 0.9884, 0.6604], ["Nd", 0.1362, 0.1596, 0.6982], ["O", 0.3157, 0.0905, 0.8538], ["O", 0.3503, 0.9698, 0.907], ["Nd", 0.9193, 0.0852, 0.9341], ["O", 0.7876, 0.1916, 0.8052], ["Nd", 0.7114, 0.4792, 0.8623], ["Zr", 0.1793, 0.9916, 0.9311], ["Nd", 0.9999, 0.7189, 0.7003], ["O", 0.5536, 0.987, 0.8484], ["O", 0.1068, 0.0836, 0.905], ["Zr", 0.6008, 0.2151, 0.7967], ["O", 0.5097, 0.7648, 0.9133], ["Zr", 0.4121, 0.5384, 0.8771], ["Zr", 0.483, 0.1009, 0.8716], ["O", 0.2979, 0.6376, 0.9595], ["Zr", 0.6663, 0.7149, 0.9334], ["O", 0.2582, 0.4064, 0.712], ["O", 0.0536, 0.4304, 0.787], ["Nd", 0.9898, 0.95, 0.865], ["O", 0.1649, 0.8178, 0.9579], ["O", 0.7703, 0.5658, 0.7963], ["Zr", 0.3578, 0.8453, 0.6847], ["Nd", 0.5075, 0.3233, 0.6936], ["Nd", 0.2727, 0.0132, 0.7571], ["O", 0.716, 0.8716, 0.961], ["O", 0.1848, 0.7145, 0.8371], ["Nd", 0.0019, 0.3146, 0.8348], ["O", 0.1185, 0.3029, 0.9613], ["O", 0.524, 0.5029, 0.6636], ["O", 0.8508, 0.7049, 0.6635], ["Zr", 0.1495, 0.4541, 0.9329], ["O", 0.9696, 0.3135, 0.9112], ["O", 0.541, 0.7838, 0.7955], ["Zr", 0.641, 0.9062, 0.8791], ["O", 0.0478, 0.9097, 0.7811], ["O", 0.967, 0.6126, 0.7512], ["O", 0.8073, 0.1855, 0.9597], ["O", 0.8276, 0.6768, 0.957], ["Zr", 0.3427, 0.3947, 0.7529], ["O", 0.9967, 0.4991, 0.9591], ["Zr", 0.9749, 0.6491, 0.9364], ["O", 0.3174, 0.1777, 0.6637], ["O", 0.3811, 0.9517, 0.7212], ["O", 0.8317, 0.1818, 0.6595], ["O", 0.936, 0.721, 0.8509], ["Nd", 0.6633, 0.6939, 0.6926], ["O", 0.3326, 0.219, 0.7299], ["O", 0.1389, 0.3228, 0.6596], ["O", 0.3092, 0.4405, 0.9142], ["Nd", 0.4813, 0.3538, 0.9313], ["O", 0.3267, 0.1544, 0.9573], ["Nd", 0.3253, 0.6315, 0.8144], ["O", 0.1894, 0.8332, 0.6628], ["O", 0.2324, 0.7545, 0.7739], ["O", 0.3221, 0.578, 0.7584], ["O", 0.6023, 0.2637, 0.8395], ["O", 0.3264, 0.6571, 0.6606], ["Zr", 0.8269, 0.3459, 0.6875], ["O", 0.3996, 0.1887, 0.7928], ["O", 0.6953, 0.3263, 0.7611], ["O", 0.0315, 0.9883, 0.9603], ["Zr", 0.1771, 0.4892, 0.6851], ["O", 0.7319, 0.1727, 0.7136], ["O", 0.0012, 0.4952, 0.6625], ["Zr", 0.1268, 0.5652, 0.7521], ["O", 0.5443, 0.829, 0.7053], ["O", 0.9312, 0.4686, 0.8508], ["Nd", 0.0117, 0.7048, 0.8025], ["O", 0.7954, 0.8797, 0.9018], ["O", 0.234, 0.4759, 0.853], ["Nd", 0.8819, 0.2185, 0.7559], ["O", 0.6623, 0.3354, 0.9565], ["O", 0.6897, 0.0883, 0.9019], ["O", 0.0064, 0.4036, 0.7178], ["O", 0.5951, 0.277, 0.8982], ["O", 0.5346, 0.5469, 0.96], ["O", 0.7922, 0.9839, 0.7717], ["Zr", 0.7698, 0.2824, 0.9247], ["O", 0.5326, 0.0207, 0.783], ["O", 0.2065, 0.6698, 0.7106], ["O", 0.7059, 0.8636, 0.6575]]}, "definitions": "The barrier for holes is the channel's valence edge less the insulator's, and that for electrons is the insulator's conduction edge less the channel's. By our own rule, the glass's valence edge passes over one filled level for every 20 anions, which in oxides usually puts it 0.2 to 0.7 eV under the highest, and with nitrogen can put it further. Its conduction edge passes over up to as many empty levels that are spread over fewer than ten atoms.", "run_times": ["r²SCAN and HSE06 on the channel's crystal in our DFT code (4 atoms): 11 s on 16 vCPUs (Intel Xeon).", "melt, quench and vibrations of the glass with PET-MAD, 6 runs (98 atoms): 2,039 to 2,282 s each on 4 vCPUs (AMD EPYC).", "r²SCAN relaxation of the glass in our DFT code, 6 runs (98 atoms): 210 to 508 s each on 16 vCPUs (AMD EPYC, Intel Xeon).", "levels of the glass in our DFT code, once with HSE06 and twice with dielectric-dependent PBE0, 6 runs (98 atoms): 217 to 545 s each on 16 vCPUs (AMD EPYC, Intel Xeon).", "melt and quench of the insulator on the channel with PET-MAD, 10 runs (275 atoms): 1,244 to 3,643 s each on 16 vCPUs (AMD EPYC).", "r²SCAN relaxation of the stack in our DFT code, 10 runs (365 atoms): 394 to 946 s each on 16 vCPUs (AMD EPYC, Intel Xeon)."]}